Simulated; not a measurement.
{"layers_of": "CO", "formula": "CO", "series": "Only the coverage changes.", "face": "γ-TiAl(110)", "about": "Part of a network of reactions for the thermal atomic layer deposition of TiAl on itself. The slab was cut from the crystal at rev-vdW-DF2's lattice (a = 2.808, c = 4.064 Å), and is 8.4 Å thick, with its lowest 57% of atoms held and Al outermost. Its indices are those of the usual four-atom cell, whose a is √2 times that one. In rev-vdW-DF2 it had the lowest surface energy, by only 1 to 3%, of 8 endings of 5 low-index faces that aren't polar, each in its smallest cell, at chemical potentials midway between those of the film's equilibria with its two neighbouring solids. In rev-vdW-DF2's tests of this slab with Cl, CO and an adatom, a finer k-mesh than the energies' moved an energy of adsorption by up to 0.02 eV (1.3%), a wider cell (where the site was the same) by 0.02 eV (1.4%), and more held layers by 0.09 eV (6.0%), where the percentages are of those energies' mean size. The film is taken to be this form of the crystal, though it may grow in another, or be amorphous. The clean slab has no moment in rev-vdW-DF2, but r²SCAN+rVV10 has a magnetic state that is 5 meV an atom lower, which isn't used.", "method": "Plane-wave PAW DFT in our DFT code. rev-vdW-DF2 made the structures and vibrations, from starts that learned potentials proposed, and r²SCAN+rVV10, optB88-vdW and RPBE are single points on those structures. optB88-vdW is close kin to rev-vdW-DF2, so their agreement shows little. RPBE has no dispersion, so it binds large fragments too weakly, to the slab and to each other. A star marks what is adsorbed. Energies are electronic, with no zero-point energy unless they say so. PET-MAD ran with D3 dispersion. The slab is Al48Ti36, with its lowest 48 atoms held, in a cell of 1.37 nm² by 25 Å, with a dipole correction. Its k-mesh is 2×2 shifted for structures and 3×3 for energies, which are extrapolated from a Gaussian smearing of 0.2 eV. Each energy had a search for lower electronic states. rev-vdW-DF2's also tested for a magnet, and the other methods have spin only where it found one. Each layer is the lowest that was found with every copy whole and touching the slab, and with no atom of the slab over about 1.8 Å from its site. It has to repeat with the cell, so an order that doesn't fit is missed. Copies may not come within bonding distance, of about 1.25 single bonds, except by metal, Si or B atoms, or as bare P. Nothing here tests a layer against breaking up, or against a compound of the film.", "known_errors": ["Against 9 binding energies of H, O and small molecules on Ru, Rh and Ir, derived from measurements, the mean absolute error was 0.33 eV (29% of the mean size) in rev-vdW-DF2, 0.49 (43%) in r²SCAN+rVV10, 0.33 (29%) in optB88-vdW and 0.29 (25%) in RPBE. In rev-vdW-DF2, all of them were too strong. RPBE's error is mostly that of NH₃ and two alkanes, which it binds too weakly or not at all. In rev-vdW-DF2, 7 differences between them of over 0.2 eV (0.61 on average) were 25% off, and 100% had the right sign. So rev-vdW-DF2 missed our pass mark (0.2 eV and 25%, with differences under 50% off and 85% right in sign). Trends between faces are barely tested. No measured case had a halogen, a precursor or a large ligand, or was on Mo or a compound.", "Against the 7 densest layers seen in vacuum on Ru and Rh, the mean absolute error was 0.10 of a layer (17% of the mean size) in rev-vdW-DF2, 0.14 (23%) in r²SCAN+rVV10, 0.10 (17%) in optB88-vdW and 0.08 (14%) in RPBE. Ours end where one more molecule binds by under 30 kT, partly at assumed temperatures, and Cl's and Br's were 56% and 31% too dense in rev-vdW-DF2, though slow sticking may limit the measured ones. Against 2 measured falls of binding with coverage on Ru, the mean absolute error was 0.18 eV (41% of the mean size) in rev-vdW-DF2, 0.15 (34%) in r²SCAN+rVV10, 0.18 (40%) in optB88-vdW and 0.07 (16%) in RPBE. So rev-vdW-DF2 met our pass mark (20% in the layers, and 0.2 eV and 50% in the falls). No measured case was of a large ligand, or on Mo or a compound.", "For 42 random fragments and faces, a search twice as long from another seed differed by 0.010 eV a copy on average over 216 counts (4% of their mean change with coverage), and 0.24 at worst, where no atom of the slab had moved by over 0.8 Å. Where one had, it was 0.037 eV a copy on average over 69 counts (11% of their mean change with coverage), and 0.23 at worst.", "In 54 random cases with no spin in the narrower cells, VASP's r²SCAN+rVV10 gave the changes in a copy's mean energy with coverage within 0.011 eV of this program's on average (2.4% of their mean size), and 0.05 eV at worst."], "search": "At each count the learned potential PET-MAD began 64 to 112 relaxations, of ordered and random arrangements and of changes to the lowest. Another learned potential also ranked the lowest, with short anneals. DFT relaxed up to 4 of each count, and a lower one may exist.", "reaction": "CO(g) → CO*", "how_to_read": "A further copy's energy is the mean for those added since the row before. Structures have z from the clean slab's highest atom. Only the last listed copy vibrates, with everything else still, and it needn't be a typical one.", "clean_face_in_rev-vdW-DF2": {"sides_Å": [[12.19, 0.0], [-4.06, 11.23]], "repeats_of_its_smallest_cell": 12, "work_function_eV": 4.29, "highest_atoms_Å": "Ti 6.10 0.00 -1.32; Ti 2.03 0.00 -1.32; Ti 10.16 0.00 -1.32; Ti 6.09 2.81 -1.32; Ti 2.03 2.81 -1.32; Ti 10.16 2.81 -1.32; Ti 6.09 5.62 -1.32; Ti 2.03 5.62 -1.32; Ti -2.03 5.62 -1.32; Ti 6.09 8.43 -1.32; Ti 2.03 8.43 -1.32; Ti -2.03 8.42 -1.32; Al 8.13 1.40 0.00; Al 4.06 1.40 0.00; Al 0.00 1.40 0.00; Al 8.13 4.21 0.00; Al 4.06 4.21 0.00; Al 0.00 4.21 0.00; Al 8.13 7.02 0.00; Al 4.06 7.02 0.00; Al 0.00 7.02 0.00; Al 8.13 9.83 0.00; Al 4.06 9.83 0.00; Al 0.00 9.83 0.00"}, "layers": [{"copies": 1, "per_nm²": 0.7, "each_further_copy_eV": {"rev-vdW-DF2": -1.6, "r²SCAN+rVV10": -1.69, "optB88-vdW": -1.58, "RPBE": -0.89, "range": "0.80 eV, 56% of their mean size (0.11 eV without RPBE)", "signs": "agree"}, "in_rev-vdW-DF2": {"copies_by_their_bonds": {"C to 2 Al and 2 Ti; O to 1 Al": 1}, "bonds_to_the_slab_Å": {"C–Al": "2.16 to 2.21", "C–Ti": "1.96 to 2.22", "O–Al": "1.90"}, "mean_bader_charge_e": -2.06, "work_function_eV": 4.32, "largest_move_of_a_slab_atom_Å": 0.27, "the_last_copy's_wavenumbers_cm-1": "97 342 395 423 478 1149", "structure_Å": "C 6.13 6.82 0.27; O 6.81 7.58 1.13"}}, {"copies": 4, "per_nm²": 2.9, "each_further_copy_eV": {"rev-vdW-DF2": -1.71, "r²SCAN+rVV10": -1.78, "optB88-vdW": -1.71, "RPBE": -0.84, "range": "0.94 eV, 62% of their mean size (0.07 eV without RPBE)", "signs": "agree"}, "mean_of_all_copies_eV": {"rev-vdW-DF2": -1.68, "r²SCAN+rVV10": -1.76, "optB88-vdW": -1.68, "RPBE": -0.85}, "in_rev-vdW-DF2": {"copies_by_their_bonds": {"C to 2 Al and 2 Ti; O to 2 Al": 2, "C to 1 Al and 2 Ti; O to 1 Al and 1 Ti": 1, "C to 2 Al and 2 Ti; O to 1 Al and 1 Ti": 1}, "bonds_to_the_slab_Å": {"C–Al": "2.06 to 2.55", "C–Ti": "1.93 to 2.15", "O–Al": "1.86 to 1.98", "O–Ti": "2.32 to 2.34"}, "to_the_nearest_other_copy_Å": "2.58 to 2.61", "mean_bader_charge_e": -2.28, "work_function_eV": 4.15, "largest_move_of_a_slab_atom_Å": 0.7, "the_last_copy_is_bonded": "C to 2 Al and 2 Ti; O to 1 Al and 1 Ti", "the_last_copy's_wavenumbers_cm-1": "203 355 404 464 496 1095", "structure_Å": "C -2.03 9.73 0.15; O -2.97 8.94 0.91; C 6.18 6.82 0.15; O 6.98 7.67 0.82; C 1.98 4.14 0.16; O 1.07 3.36 0.98; C 10.17 1.24 0.16; O 10.97 2.11 0.83"}}, {"copies": 6, "per_nm²": 4.4, "each_further_copy_eV": {"rev-vdW-DF2": -1.0, "r²SCAN+rVV10": -1.09, "optB88-vdW": -0.94, "RPBE": -0.78, "range": "0.31 eV, 33% of their mean size (0.15 eV without RPBE)", "signs": "agree"}, "mean_of_all_copies_eV": {"rev-vdW-DF2": -1.46, "r²SCAN+rVV10": -1.54, "optB88-vdW": -1.43, "RPBE": -0.83}, "in_rev-vdW-DF2": {"copies_by_their_bonds": {"C to 1 Al and 1 Ti": 2, "C to 2 Al and 2 Ti; O to 2 Al": 1, "C to 1 Al and 2 Ti; O to 1 Al and 1 Ti": 1, "C to 2 Al and 2 Ti; O to 1 Al": 1, "C to 2 Al and 1 Ti": 1}, "bonds_to_the_slab_Å": {"C–Al": "2.06 to 2.53", "C–Ti": "1.96 to 2.56", "O–Al": "1.86 to 1.97", "O–Ti": "2.32"}, "to_the_nearest_other_copy_Å": "2.58 to 3.46", "mean_bader_charge_e": -1.59, "work_function_eV": 4.93, "largest_move_of_a_slab_atom_Å": 0.69, "the_last_copy_is_bonded": "C to 1 Al and 1 Ti", "the_last_copy's_wavenumbers_cm-1": "58 84 341 413 425 1745", "structure_Å": "C -2.03 9.81 0.13; O -2.93 8.96 0.87; C 6.14 6.89 0.10; O 6.99 7.71 0.76; C 6.28 3.81 0.43; O 6.92 4.24 1.49; C 2.09 2.05 0.77; O 2.09 1.77 1.94; C 9.88 2.52 0.93; O 9.82 2.40 2.11; C 2.02 5.24 0.96; O 1.95 5.10 2.14"}}, {"copies": 8, "per_nm²": 5.8, "each_further_copy_eV": {"rev-vdW-DF2": -1.13, "r²SCAN+rVV10": -1.25, "optB88-vdW": -1.06, "RPBE": -0.64, "range": "0.61 eV, 60% of their mean size (0.19 eV without RPBE)", "signs": "agree"}, "mean_of_all_copies_eV": {"rev-vdW-DF2": -1.37, "r²SCAN+rVV10": -1.47, "optB88-vdW": -1.34, "RPBE": -0.78}, "in_rev-vdW-DF2": {"copies_by_their_bonds": {"C to 1 Ti": 2, "C to 2 Al and 2 Ti; O to 1 Al and 1 Ti": 2, "C to 2 Al and 1 Ti": 2, "C to 2 Al and 2 Ti; O to 1 Al": 1, "C to 1 Al and 1 Ti": 1}, "bonds_to_the_slab_Å": {"C–Al": "2.03 to 2.45", "C–Ti": "1.98 to 2.40", "O–Al": "1.83 to 1.87", "O–Ti": "2.35 to 2.37"}, "to_the_nearest_other_copy_Å": "2.63 to 3.51", "mean_bader_charge_e": -1.45, "work_function_eV": 5.31, "largest_move_of_a_slab_atom_Å": 0.25, "the_last_copy_is_bonded": "C to 1 Al and 1 Ti", "the_last_copy's_wavenumbers_cm-1": "50 89 345 418 427 1711", "structure_Å": "C 1.99 5.62 0.96; O 1.92 5.63 2.15; C 6.02 3.87 0.35; O 5.33 4.23 1.41; C 10.12 2.58 0.92; O 10.13 2.51 2.10; C -1.98 9.82 0.17; O -2.85 8.92 0.79; C 6.05 0.69 0.80; O 6.09 0.95 1.97; C 5.89 10.75 0.83; O 5.79 10.55 2.01; C 6.04 7.02 0.13; O 6.91 7.90 0.77; C -1.71 5.84 0.89; O -1.57 5.95 2.07"}}, {"copies": 10, "per_nm²": 7.3, "each_further_copy_eV": {"rev-vdW-DF2": -0.9, "r²SCAN+rVV10": -0.93, "optB88-vdW": -0.85, "RPBE": -0.55, "range": "0.38 eV, 47% of their mean size (0.08 eV without RPBE)", "signs": "agree"}, "mean_of_all_copies_eV": {"rev-vdW-DF2": -1.28, "r²SCAN+rVV10": -1.36, "optB88-vdW": -1.24, "RPBE": -0.73}, "in_rev-vdW-DF2": {"copies_by_their_bonds": {"C to 1 Al and 1 Ti": 3, "C to 2 Al and 1 Ti": 3, "C to 2 Al and 2 Ti; O to 1 Al": 3, "C to 1 Ti": 1}, "bonds_to_the_slab_Å": {"C–Al": "2.04 to 2.53", "C–Ti": "1.99 to 2.51", "O–Al": "1.84 to 1.87"}, "to_the_nearest_other_copy_Å": "3.07 to 3.49", "mean_bader_charge_e": -1.24, "work_function_eV": 5.73, "largest_move_of_a_slab_atom_Å": 0.25, "the_last_copy_is_bonded": "C to 2 Al and 1 Ti", "the_last_copy's_wavenumbers_cm-1": "67 73 347 425 439 1732", "structure_Å": "C -1.84 8.30 0.92; O -1.74 8.26 2.09; C 1.79 11.11 0.94; O 1.64 11.07 2.11; C 2.04 8.02 0.88; O 2.01 7.88 2.06; C 9.98 5.25 0.85; O 9.87 5.11 2.03; C 6.27 2.92 0.98; O 6.33 2.96 2.16; C 2.08 4.03 0.31; O 2.80 4.58 1.29; C 6.09 9.92 0.26; O 5.33 9.47 1.28; C 10.25 1.78 0.39; O 10.97 1.45 1.45; C 2.14 0.28 0.92; O 2.23 0.37 2.11; C 6.11 6.04 0.87; O 6.14 6.18 2.05"}}, {"copies": 12, "per_nm²": 8.8, "each_further_copy_eV": {"rev-vdW-DF2": -0.83, "r²SCAN+rVV10": -0.93, "optB88-vdW": -0.81, "RPBE": -0.32, "range": "0.61 eV, 84% of their mean size (0.12 eV without RPBE)", "signs": "agree"}, "mean_of_all_copies_eV": {"rev-vdW-DF2": -1.2, "r²SCAN+rVV10": -1.29, "optB88-vdW": -1.17, "RPBE": -0.66}, "in_rev-vdW-DF2": {"copies_by_their_bonds": {"C to 2 Al and 1 Ti": 6, "C to 1 Al and 1 Ti": 2, "C to 2 Al and 2 Ti; O to 1 Al": 2, "C to 1 Al": 1, "C to 1 Ti": 1}, "bonds_to_the_slab_Å": {"C–Al": "2.05 to 2.55", "C–Ti": "1.97 to 2.35", "O–Al": "1.84 to 1.85"}, "to_the_nearest_other_copy_Å": "2.79 to 3.13", "mean_bader_charge_e": -1.09, "work_function_eV": 5.72, "largest_move_of_a_slab_atom_Å": 0.23, "the_last_copy_is_bonded": "C to 1 Ti", "the_last_copy's_wavenumbers_cm-1": "51 125 345 423 436 1769", "structure_Å": "C 6.44 2.66 0.83; O 6.60 2.61 2.02; C 2.06 4.83 0.71; O 2.11 4.56 1.89; C -2.07 6.34 0.73; O -2.11 6.58 1.91; C 9.94 3.21 0.88; O 9.82 3.35 2.05; C 2.20 7.95 0.87; O 2.31 7.79 2.04; C 3.95 1.48 2.22; O 3.67 1.52 3.31; C -2.02 9.61 0.31; O -1.25 9.93 1.36; C 1.94 1.66 0.29; O 1.22 1.31 1.35; C 2.08 10.93 0.90; O 2.12 10.87 2.09; C 10.12 0.22 0.94; O 10.08 0.28 2.12; C 5.84 8.49 0.90; O 5.71 8.50 2.07; C 6.11 5.56 0.89; O 6.10 5.54 2.07"}}, {"copies": 14, "per_nm²": 10.2, "each_further_copy_eV": {"rev-vdW-DF2": -0.92, "r²SCAN+rVV10": -1.05, "optB88-vdW": -0.96, "RPBE": -0.34, "range": "0.71 eV, 87% of their mean size (0.13 eV without RPBE)", "signs": "agree"}, "mean_of_all_copies_eV": {"rev-vdW-DF2": -1.16, "r²SCAN+rVV10": -1.25, "optB88-vdW": -1.14, "RPBE": -0.62}, "in_rev-vdW-DF2": {"copies_by_their_bonds": {"C to 2 Al and 1 Ti": 6, "C to 2 Al and 2 Ti; O to 1 Al": 3, "C to 1 Al": 3, "C to 1 Al and 1 Ti": 2}, "bonds_to_the_slab_Å": {"C–Al": "2.05 to 2.53", "C–Ti": "1.95 to 2.50", "O–Al": "1.84 to 1.88"}, "to_the_nearest_other_copy_Å": "2.52 to 3.11", "mean_bader_charge_e": -1.06, "work_function_eV": 5.42, "largest_move_of_a_slab_atom_Å": 0.22, "the_last_copy_is_bonded": "C to 1 Al", "the_last_copy's_wavenumbers_cm-1": "59 116 213 275 298 2102", "structure_Å": "C 6.38 2.70 0.85; O 6.52 2.67 2.03; C 2.21 4.63 0.35; O 2.91 4.31 1.42; C -1.80 6.33 0.69; O -1.63 6.58 1.88; C 9.90 3.29 0.80; O 9.76 3.47 1.99; C 2.18 7.84 0.81; O 2.27 7.61 1.98; C 3.95 1.41 2.21; O 3.67 1.42 3.31; C -2.02 9.57 0.32; O -1.26 9.88 1.38; C 1.97 1.62 0.27; O 1.22 1.32 1.35; C 2.11 10.91 0.89; O 2.16 10.82 2.08; C 10.10 0.32 0.90; O 10.05 0.40 2.08; C 5.75 8.60 0.83; O 5.54 8.66 2.01; C 5.94 5.65 0.90; O 5.90 5.65 2.09; C 0.14 4.26 2.18; O 0.43 4.25 3.27; C 8.18 7.38 2.13; O 8.10 7.75 3.20"}}, {"copies": 18, "per_nm²": 13.1, "each_further_copy_eV": {"rev-vdW-DF2": -0.43, "r²SCAN+rVV10": -0.53, "optB88-vdW": -0.42, "RPBE": 0.2, "range": "0.73 eV, 185% of their mean size (0.11 eV without RPBE)", "signs": "differ, but only by RPBE's"}, "mean_of_all_copies_eV": {"rev-vdW-DF2": -1.0, "r²SCAN+rVV10": -1.09, "optB88-vdW": -0.98, "RPBE": -0.44}, "in_rev-vdW-DF2": {"copies_by_their_bonds": {"C to 2 Al and 1 Ti": 8, "C to 1 Al": 6, "C to 1 Al and 1 Ti": 4}, "bonds_to_the_slab_Å": {"C–Al": "2.11 to 2.55", "C–Ti": "1.98 to 2.03"}, "to_the_nearest_other_copy_Å": "2.48 to 2.83", "mean_bader_charge_e": -0.77, "work_function_eV": 5.25, "largest_move_of_a_slab_atom_Å": 0.19, "the_last_copy_is_bonded": "C to 2 Al and 1 Ti", "the_last_copy's_wavenumbers_cm-1": "152 160 351 443 453 1689", "structure_Å": "C 1.70 2.84 0.80; O 1.53 2.83 1.99; C 6.13 2.78 0.78; O 6.17 2.78 1.99; C 1.59 5.72 0.79; O 1.37 5.78 1.97; C 7.96 10.00 2.15; O 7.69 10.13 3.24; C 2.00 0.03 0.78; O 1.96 0.03 1.99; C 6.43 -0.03 0.80; O 6.60 -0.02 1.99; C 8.13 7.02 2.24; O 8.13 7.02 3.37; C 6.06 5.65 0.78; O 6.02 5.65 1.99; C 5.76 8.46 0.80; O 5.59 8.45 1.99; C 4.06 1.40 2.24; O 4.06 1.40 3.37; C -2.00 8.40 0.78; O -1.96 8.40 1.99; C 3.89 4.38 2.15; O 3.63 4.51 3.24; C 0.17 9.66 2.15; O 0.44 9.53 3.24; C 2.48 8.32 0.79; O 2.69 8.26 1.97; C 10.60 2.71 0.79; O 10.82 2.64 1.97; C 8.30 4.04 2.15; O 8.56 3.92 3.24; C 10.49 5.59 0.80; O 10.66 5.59 1.99; C 9.71 0.10 0.79; O 9.50 0.17 1.97"}}, {"copies": 22, "per_nm²": 16.1, "each_further_copy_eV": {"rev-vdW-DF2": -0.29, "r²SCAN+rVV10": -0.41, "optB88-vdW": -0.3, "RPBE": 0.52, "range": "0.93 eV, 245% of their mean size (0.12 eV without RPBE)", "signs": "differ, but only by RPBE's"}, "mean_of_all_copies_eV": {"rev-vdW-DF2": -0.87, "r²SCAN+rVV10": -0.97, "optB88-vdW": -0.86, "RPBE": -0.26}, "in_rev-vdW-DF2": {"copies_by_their_bonds": {"C to 1 Al": 10, "C to 2 Al and 1 Ti": 7, "C to 1 Ti": 3, "C to 1 Al and 1 Ti": 2}, "bonds_to_the_slab_Å": {"C–Al": "2.14 to 2.54", "C–Ti": "1.96 to 2.02"}, "to_the_nearest_other_copy_Å": "2.37 to 2.71", "mean_bader_charge_e": -0.71, "work_function_eV": 5.17, "largest_move_of_a_slab_atom_Å": 0.22, "the_last_copy_is_bonded": "C to 1 Al", "the_last_copy's_wavenumbers_cm-1": "163 176 203 313 316 2118", "structure_Å": "C -0.03 4.21 2.24; O -0.07 4.18 3.37; C 10.01 2.73 0.74; O 9.95 2.69 1.94; C 8.04 9.86 2.20; O 7.95 9.91 3.33; C 2.07 5.64 0.74; O 2.07 5.63 1.96; C -2.04 8.43 0.74; O -2.04 8.44 1.96; C -0.08 1.41 2.20; O -0.17 1.37 3.33; C 2.03 0.01 0.74; O 2.03 0.01 1.96; C 6.49 0.01 0.77; O 6.68 0.01 1.95; C 6.22 2.72 0.72; O 6.28 2.69 1.93; C 2.04 2.81 0.74; O 2.04 2.81 1.96; C 4.11 4.18 2.26; O 4.14 4.16 3.39; C 2.18 8.52 0.74; O 2.24 8.56 1.94; C 8.11 4.16 2.32; O 8.11 4.16 3.46; C 9.76 0.01 0.77; O 9.57 0.01 1.95; C 5.96 8.52 0.72; O 5.91 8.56 1.93; C -2.07 5.61 0.74; O -2.07 5.62 1.96; C 6.10 5.62 0.72; O 6.10 5.62 1.94; C 0.08 9.83 2.20; O 0.17 9.87 3.33; C 8.08 7.06 2.26; O 8.05 7.08 3.39; C 4.15 1.38 2.20; O 4.24 1.34 3.33; C 0.03 7.04 2.24; O 0.07 7.06 3.37; C 4.08 7.09 2.32; O 4.09 7.09 3.46"}}, {"copies": 24, "per_nm²": 17.5, "each_further_copy_eV": {"rev-vdW-DF2": -0.23, "r²SCAN+rVV10": -0.35, "optB88-vdW": -0.23, "RPBE": 0.65, "range": "1.00 eV, 274% of their mean size (0.12 eV without RPBE)", "signs": "differ, but only by RPBE's"}, "mean_of_all_copies_eV": {"rev-vdW-DF2": -0.82, "r²SCAN+rVV10": -0.92, "optB88-vdW": -0.8, "RPBE": -0.19}, "in_rev-vdW-DF2": {"copies_by_their_bonds": {"C to 1 Al": 12, "C to 1 Ti": 12}, "bonds_to_the_slab_Å": {"C–Al": "2.21 to 2.22", "C–Ti": "1.96"}, "to_the_nearest_other_copy_Å": "2.49", "mean_bader_charge_e": -0.69, "work_function_eV": 5.09, "largest_move_of_a_slab_atom_Å": 0.08, "the_last_copy_is_bonded": "C to 1 Al", "the_last_copy's_wavenumbers_cm-1": "173 199 206 294 306 2084", "structure_Å": "C 8.13 9.82 2.26; O 8.13 9.82 3.40; C -2.03 8.41 0.72; O -2.03 8.41 1.93; C -2.03 5.60 0.72; O -2.03 5.60 1.93; C 6.10 5.60 0.72; O 6.10 5.60 1.93; C 6.10 8.41 0.72; O 6.10 8.41 1.93; C 4.06 7.01 2.26; O 4.06 7.01 3.40; C 0.00 7.01 2.26; O 0.00 7.01 3.40; C 2.03 -0.01 0.72; O 2.03 -0.01 1.93; C 10.16 2.80 0.72; O 10.16 2.80 1.93; C 6.10 2.80 0.72; O 6.10 2.80 1.93; C 10.16 -0.01 0.72; O 10.16 -0.01 1.93; C 4.06 4.20 2.26; O 4.06 4.20 3.40; C 4.06 9.82 2.26; O 4.06 9.82 3.40; C 0.00 4.20 2.26; O 0.00 4.20 3.39; C 0.00 9.82 2.26; O 0.00 9.82 3.40; C 0.00 1.39 2.26; O 0.00 1.39 3.40; C 8.13 1.39 2.26; O 8.13 1.39 3.40; C 2.03 5.60 0.72; O 2.03 5.60 1.93; C 2.03 8.41 0.72; O 2.03 8.41 1.93; C 2.03 2.80 0.72; O 2.03 2.80 1.93; C 6.09 -0.01 0.72; O 6.09 -0.01 1.93; C 4.06 1.39 2.26; O 4.06 1.39 3.40; C 8.13 4.20 2.27; O 8.13 4.20 3.40; C 8.13 7.01 2.26; O 8.13 7.01 3.40"}}], "denser_layers": "With 25 copies PET-MAD's relaxations left no such layer: two copies came within bonding distance (22 starts); a copy broke up (10 starts). DFT didn't try that count. So the last row is where the search ended, and a real layer may saturate before or after it.", "whether_the_methods_agree_on_further_copies": {"margin_eV": 0.05, "on_each_member's_sign": {"agree": 7, "disagree": 3}, "on_each_pair's_order": {"agree": 39, "disagree": 3, "too_close_to_tell": 3}}, "run_times": ["a search for a fragment's layers with the learned potential PET-MAD (140 atoms): 3,349 s on 16 vCPUs (AMD EPYC).", "anneals by molecular dynamics, and relaxations with a learned potential, and not DFT, 10 runs (86 to 132 atoms): 82 to 139 s each on one shared H100.", "relaxations with a learned potential, and not DFT, 10 runs (86 to 132 atoms): 1 to 2 s each on one shared H100.", "rev-vdW-DF2 relaxation of a slab in our DFT code, 38 runs (84 to 132 atoms): 24 to 550 s each on 16 vCPUs (AMD EPYC).", "rev-vdW-DF2 single point on a slab in our DFT code, with a search for lower electronic states, 12 runs (84 to 132 atoms): 22 to 594 s each on 16 vCPUs (AMD EPYC).", "r²SCAN+rVV10 single point on a slab in our DFT code, with a search for lower electronic states, 11 runs (84 to 132 atoms): 85 to 285 s each on 16 vCPUs (AMD EPYC).", "optB88-vdW single point on a slab in our DFT code, with a search for lower electronic states, 11 runs (84 to 132 atoms): 35 to 96 s each on 16 vCPUs (AMD EPYC).", "RPBE single point on a slab in our DFT code, with a search for lower electronic states, 11 runs (84 to 132 atoms): 26 to 76 s each on 16 vCPUs (AMD EPYC).", "rev-vdW-DF2 force constants of an adsorbate by finite differences in our DFT code, 10 runs (86 to 132 atoms): 201 to 428 s each on 16 vCPUs (AMD EPYC, Intel Xeon)."]}